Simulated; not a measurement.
{"formula": "PdSe2Cl6", "space_group": "C2/c", "property": "refractive index and optical absorption", "method": {"name": "r²SCAN+rVV10 by independent particles, moved to HSE06's gap, without excitons, local fields, phonons or spin–orbit coupling", "program": "dft", "known_error": "In our tests on three crystals of molecules or rare-gas atoms the refractive index was 6 to 9% too high, partly because their relaxed cells are denser than the measured ones."}, "notes": ["If this gap lies between the filled and the empty d levels of Pd, excitations within that shell can absorb light far below it.", "The onsets rest on HSE06's gap, which is too narrow in such crystals, and leave out excitons, which lower a real edge and so take back much of that error, or reverse it. In our two tests, that gap lay 0.3 and 0.4 eV above the measured edge of absorption.", "Coordinates of k are in the reciprocal axes of the conventional cell."], "caution": "The crystal's structure or ground state is in some doubt; see the notes after the results.", "values": {"refractive_index_at_long_wavelengths": 2.19, "electronic_permittivity": 4.79, "refractive_index_at_589_nm": 2.35, "refractive_index_at_589_nm_by_polarisation": {"at 28° from c": 2.2, "along b": 2.37, "at 18° from a": 2.48}, "birefringence_at_long_wavelengths": 0.181, "birefringence_at_589_nm": 0.282, "abbe_number": 7.4, "onset_of_direct_absorption_at_1_per_μm_eV": 2.79, "onset_above_band_gap_eV": 0.2, "onset_of_direct_absorption_at_10_per_μm_eV": 3.09, "direct_absorption_at_589_nm_per_μm": 0, "efficiency_of_an_ideal_solar_cell_0.5_μm_thick_by_direct_absorption_percent": 6.6}, "structure": {"cell": {"a": 16.461, "b": 8.273, "c": 7.043, "beta": 99.9}, "sites": [["Pd", "4e", 0, 0.1726, 0.25], ["Se", "8f", 0.1063, 0.1763, 0.0535], ["Cl", "8f", 0.0812, 0.1717, 0.5533], ["Cl", "8f", 0.1075, 0.4397, 0.0195], ["Cl", "8f", 0.2234, 0.1458, 0.2434]], "relaxed_in": "r²SCAN+rVV10", "starting_structure": "a measured one from the Crystallography Open Database"}, "ground_state": {"method": "r²SCAN+rVV10", "program": "dft", "energy_above_hull_meV_per_atom": 11, "magnetic_order": "none"}, "notes_on_the_results": {"notes": ["Every transition is moved up by 0.99 eV, which makes the least direct gap 2.79 eV, as in HSE06. The band gap in HSE06 is 2.59 eV, and without phonons nothing is absorbed between the two.", "The transition across r²SCAN+rVV10's least direct gap, at a point near k = (0.54, 0.4, −0.52), is weak: its Kane energy 2|p|²/m is 0.05 eV, as a mean over polarisations. The first transition at that point whose mean Kane energy is 1 eV or more lies 2.36 eV higher.", "Some polarisation reaches 1 per μm at 2.79 eV, and at 3.14 eV all of them do, a spread of 0.36 eV. The first polarisation lies at 29° from c and the last at 46° from a, 82° apart.", "Up to 10 eV, the mean ε₂, smoothed by 0.1 eV, has peaks of 4.0 at 3.3 eV, 6.6 at 5.6 eV, 2.2 at 8.4 eV and 4.5 at 9.5 eV.", "Sunlight (AM1.5G) offers 5.1 mA/cm² above the band gap of 2.59 eV, of which a film 500 nm thick on a mirror, with no reflection at its front, absorbs 3.1 by direct transitions. With only the radiative loss of a perfect absorber with that gap, a film's efficiency would be 6.6%.", "The remaining notes are on the crystal's structure and ground state.", "In our tests on crystals of molecules, so narrow a gap in r²SCAN+rVV10 was typically 25 to 40% narrower than HSE06's."]}, "run_times": {"this_property": ["HSE06 single point with band energies (18 atoms, 30 k-points, bands at 8 k-points): 38 s on 32 vCPUs (AMD EPYC).", "r²SCAN+rVV10 single point with independent-particle optics (18 atoms, 48 k-points, 187 bands, k·p interpolation between the k-points): 42 s on 16 vCPUs (AMD EPYC).", "r²SCAN+rVV10 single point with independent-particle optics (18 atoms, 48 k-points, 1 k-point for the optics, 43 empty bands): 21 s on 16 vCPUs (AMD EPYC).", "Together these used 37 vCPU-minutes."]}}